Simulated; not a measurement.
{"material": "amorphous Zr₀.₇Si₀.₃O₂ on SiGe", "family": "amorphous insulators on silicon, germanium and other cubic channels", "design": {"channel": "SiGe", "host": "Zr", "guest": "Si", "share": 0.3, "nitrogen": 0}, "what": "one periodic stack of amorphous Zr₀.₇Si₀.₃O₂ and SiGe(001), with two interfaces", "formula": "Zr28Ge44O96Si56", "method": "A stack is periodic, with two abrupt interfaces on SiGe(001), and has no native oxide, interlayer, hydrogen or fixed charge. The insulator has just enough extra anions to take the electrons of the faces' cut bonds. The channel is an unstrained, ordered cell of eight atoms, and not a random alloy. The insulator was melted and quenched between the faces by the learned potential PET-MAD, with every mass set to 25 u, under restraints that keep the channel whole, its back bonds free of anions, the anions apart and the film unpolarised. Then r²SCAN relaxed it for up to about eight steps at one k-point, with the channel's inner planes held, and lined up the two sides by the potentials at their atoms. The insulator's edges are medians over 6 cells of the glass alone, which PET-MAD quenched and r²SCAN relaxed. They are from PBE0 with 1/ε∞ of exact exchange, in one snapshot of PET-MAD's zero-point and 300 K vibrations. The channel's edges are HSE06's at r²SCAN's lattice, with the valence edge raised as spin–orbit coupling raises r²SCAN's. The code is our DFT code, but for the channel's lattice and spin–orbit shift and the glass's ε∞, which are VASP's.", "check_against_measurements": {"summary": "This method failed its check, against internal photoemission from one group on 12 channels and photoemission from seven groups on silicon. Between channels, a change in the insulator's conduction edge over the channel's valence edge was 0.68 eV off (root mean square), where 0.5 was allowed and predicting no change gives 0.70. A change of insulator was 0.69 eV off for electrons, against 0.64, and 0.87 for holes, against 0.92. Without silica, both were about twice as far off as predicting no change. Against internal photoemission, the conduction edges of insulators other than silica lay 0.5 eV too low on silicon, on average, and 0.5 eV too high on germanium. Barriers for holes were 0.7 eV too high on average, and Al₂O₃'s and HfO₂'s on silicon 0.9 to 2.3 eV too high. Nine of the alloy channels weren't compared, SiGe among them. The channel's gap, which the barrier for electrons subtracts, is unchecked, as are the density, the permittivity and the bonds.", "properties": {}}, "caveats": ["The potential feels no long-range field, and it sets where the ions near the interface end up, and so the interface's dipole. Melting eight pairs again in r²SCAN moved their mean barriers by up to 0.7 eV, and the standard errors leave that out.", "A stack has a gap if r²SCAN gives it over 0.3 eV at its one k-point. The others are averaged in, and the mean is unsound if they are the majority.", "By our own rule, a cell is partly crystallised if its cations' strongest Bragg peak is over half a perfect crystal's. Glassy ones have 0.15 to 0.4 of it, and some lie between.", "The hybrid's gaps of these glasses can miss those of real films by about 2 eV either way. Silica's is 9.9 eV against a measured 8.9 (Afanas'ev and Stesmans, 2000)."], "this_stack": {"electron_barrier_ev": 1.923, "hole_barrier_ev": 3.419, "r2scan_gap_at_one_k_point_ev": 0.242}, "mean_of_all_stacks": {"electron_barrier_ev": 1.697, "hole_barrier_ev": 3.646, "percent_with_a_gap": 90.0}, "partly_crystallised": false, "strongest_bragg_peak_of_the_cations": 0.175, "mean_atom_of_the_channel_faces": {"bonds_to_insulator_anions": 2.062, "bonds_to_insulator_cations": 0.0, "bonds_along_the_face": 0.0, "share_with_under_four_bonds": 0.062}, "largest_force_left_ev_angstrom": 0.12, "quench_ps": 13.8, "structure_from_learned_potential": {"lattice_angstrom": [[11.106, 0.0, 0.0], [0.0, 11.106, 0.0], [0.0, 0.0, 30.626]], "sites_fractional": [["Si", 0.9781, 0.95, 0.4689], ["Ge", 0.2668, 0.2636, 0.4458], ["Si", 0.0203, 0.5152, 0.451], ["Ge", 0.2405, 0.7314, 0.4539], ["Si", 0.5058, 0.0118, 0.4512], ["Ge", 0.7221, 0.2149, 0.4572], ["Si", 0.4777, 0.4725, 0.4597], ["Ge", 0.7506, 0.7703, 0.4464], ["Si", 0.1217, 0.3784, 0.4051], ["Ge", 0.3786, 0.1204, 0.404], ["Si", 0.1153, 0.8727, 0.4131], ["Ge", 0.3869, 0.6179, 0.4102], ["Si", 0.6211, 0.373, 0.4132], ["Ge", 0.8893, 0.1122, 0.4175], ["Si", 0.6146, 0.8836, 0.4034], ["Ge", 0.8761, 0.6229, 0.4083], ["Si", 0.9993, 0.2444, 0.3653], ["Ge", 0.2403, 0.9958, 0.3643], ["Si", 0.0024, 0.7488, 0.3638], ["Ge", 0.2499, 0.504, 0.3623], ["Si", 0.5051, 0.2516, 0.363], ["Ge", 0.7526, 0.007, 0.3639], ["Si", 0.5011, 0.7471, 0.3626], ["Ge", 0.7446, 0.4965, 0.365], ["Si", 0.1223, 0.125, 0.3173], ["Ge", 0.3778, 0.375, 0.3173], ["Si", 0.1223, 0.625, 0.3173], ["Ge", 0.3778, 0.875, 0.3173], ["Si", 0.6223, 0.125, 0.3173], ["Ge", 0.8778, 0.375, 0.3173], ["Si", 0.6223, 0.625, 0.3173], ["Ge", 0.8778, 0.875, 0.3173], ["Si", 0.0027, 0.0, 0.272], ["Ge", 0.2472, 0.25, 0.272], ["Si", 0.0027, 0.5, 0.272], ["Ge", 0.2472, 0.75, 0.272], ["Si", 0.5027, 0.0, 0.272], ["Ge", 0.7472, 0.25, 0.272], ["Si", 0.5027, 0.5, 0.272], ["Ge", 0.7472, 0.75, 0.272], ["Si", 0.1223, 0.375, 0.2267], ["Ge", 0.3778, 0.125, 0.2267], ["Si", 0.1223, 0.875, 0.2267], ["Ge", 0.3778, 0.625, 0.2267], ["Si", 0.6223, 0.375, 0.2267], ["Ge", 0.8778, 0.125, 0.2267], ["Si", 0.6223, 0.875, 0.2267], ["Ge", 0.8778, 0.625, 0.2267], ["Si", 0.0027, 0.25, 0.1813], ["Ge", 0.2472, 0.0, 0.1813], ["Si", 0.0027, 0.75, 0.1813], ["Ge", 0.2472, 0.5, 0.1813], ["Si", 0.5027, 0.25, 0.1813], ["Ge", 0.7472, 0.0, 0.1813], ["Si", 0.5027, 0.75, 0.1813], ["Ge", 0.7472, 0.5, 0.1813], ["Si", 0.1223, 0.125, 0.136], ["Ge", 0.3778, 0.375, 0.136], ["Si", 0.1223, 0.625, 0.136], ["Ge", 0.3778, 0.875, 0.136], ["Si", 0.6223, 0.125, 0.136], ["Ge", 0.8778, 0.375, 0.136], ["Si", 0.6223, 0.625, 0.136], ["Ge", 0.8778, 0.875, 0.136], ["Si", 0.0039, 0.9996, 0.0908], ["Ge", 0.2401, 0.2552, 0.0892], ["Si", 0.9998, 0.5016, 0.0891], ["Ge", 0.2545, 0.7455, 0.0923], ["Si", 0.505, 0.0027, 0.0905], ["Ge", 0.7553, 0.2383, 0.092], ["Si", 0.5066, 0.4991, 0.0912], ["Ge", 0.7407, 0.7567, 0.0848], ["Si", 0.1064, 0.3684, 0.0411], ["Ge", 0.3873, 0.1391, 0.048], ["Si", 0.1328, 0.875, 0.0496], ["Ge", 0.3913, 0.6315, 0.0456], ["Si", 0.6193, 0.3581, 0.0513], ["Ge", 0.8988, 0.1329, 0.0432], ["Si", 0.61, 0.8899, 0.0361], ["Ge", 0.8876, 0.6352, 0.0413], ["Si", 0.0082, 0.2842, 0.9751], ["Ge", 0.3014, 0.9632, 0.0119], ["Si", 0.042, 0.7463, 0.999], ["Ge", 0.2312, 0.5231, 0.0083], ["Si", 0.5307, 0.2134, 0.9926], ["Ge", 0.7454, 0.0352, 0.9929], ["Si", 0.4894, 0.7557, 0.9887], ["Ge", 0.7724, 0.4634, 0.0103], ["O", 0.5104, 0.3278, 0.9579], ["Zr", 0.1612, 0.6008, 0.5399], ["O", 0.6692, 0.4201, 0.6593], ["O", 0.7903, 0.3041, 0.5953], ["O", 0.5978, 0.2009, 0.6317], ["O", 0.9689, 0.8331, 0.6082], ["Si", 0.8969, 0.7138, 0.5941], ["Zr", 0.2977, 0.0966, 0.8248], ["O", 0.2034, 0.2065, 0.494], ["O", 0.5895, 0.7057, 0.9555], ["O", 0.8601, 0.6018, 0.6273], ["O", 0.2457, 0.9039, 0.5767], ["O", 0.7469, 0.5278, 0.5445], ["O", 0.5207, 0.5753, 0.5908], ["Zr", 0.9166, 0.7408, 0.7755], ["O", 0.9467, 0.962, 0.8847], ["Zr", 0.4051, 0.4548, 0.5696], ["O", 0.9914, 0.9032, 0.7537], ["O", 0.6921, 0.4888, 0.9599], ["O", 0.7562, 0.3586, 0.8025], ["O", 0.7128, 0.1788, 0.7564], ["Si", 0.4435, 0.8302, 0.8251], ["Zr", 0.6196, 0.6517, 0.5455], ["O", 0.5864, 0.5887, 0.8561], ["O", 0.7526, 0.0146, 0.9358], ["O", 0.0325, 0.5702, 0.8856], ["O", 0.3862, 0.4466, 0.6438], ["O", 0.3144, 0.47, 0.9633], ["O", 0.2465, 0.5056, 0.8091], ["O", 0.6516, 0.7174, 0.4857], ["O", 0.0696, 0.4451, 0.5866], ["O", 0.8672, 0.3447, 0.9795], ["O", 0.1852, 0.8195, 0.9045], ["O", 0.5219, 0.4057, 0.8066], ["Si", 0.3226, 0.7664, 0.908], ["O", 0.8661, 0.2343, 0.9015], ["Si", 0.5114, 0.175, 0.5896], ["O", 0.0376, 0.7918, 0.8285], ["O", 0.7863, 0.2127, 0.6774], ["O", 0.6763, 0.1911, 0.9848], ["Zr", 0.4855, 0.4628, 0.6962], ["O", 0.2656, 0.7348, 0.5112], ["Zr", 0.411, 0.9427, 0.5559], ["O", 0.008, 0.832, 0.9575], ["O", 0.8292, 0.0679, 0.5687], ["O", 0.1504, 0.2995, 0.6649], ["O", 0.5137, 0.0782, 0.7038], ["O", 0.6956, 0.9355, 0.7465], ["Zr", 0.0823, 0.9622, 0.5828], ["O", 0.1189, 0.6189, 0.4655], ["O", 0.3661, 0.5751, 0.723], ["O", 0.2448, 0.4491, 0.5241], ["O", 0.9109, 0.4425, 0.7246], ["O", 0.3318, 0.6283, 0.8929], ["Zr", 0.2555, 0.6728, 0.7583], ["O", 0.3733, 0.94, 0.8044], ["O", 0.3846, 0.7021, 0.8066], ["Si", 0.3639, 0.1097, 0.9319], ["Zr", 0.6071, 0.2379, 0.809], ["Si", 0.0493, 0.4977, 0.7282], ["O", 0.1279, 0.011, 0.6538], ["O", 0.8291, 0.7206, 0.9048], ["Si", 0.6892, 0.9221, 0.7986], ["O", 0.3004, 0.2387, 0.9437], ["O", 0.0352, 0.3659, 0.8221], ["Zr", 0.6782, 0.5181, 0.7989], ["Zr", 0.8994, 0.4593, 0.5578], ["O", 0.4475, 0.1592, 0.7813], ["Zr", 0.1956, 0.4559, 0.6378], ["Si", 0.4174, 0.1625, 0.7284], ["Zr", 0.703, 0.9377, 0.5853], ["O", 0.4975, 0.2978, 0.5639], ["O", 0.4978, 0.5248, 0.5088], ["Si", 0.1699, 0.381, 0.7996], ["O", 0.6618, 0.0446, 0.8278], ["Zr", 0.8866, 0.2385, 0.7625], ["O", 0.0971, 0.5464, 0.6823], ["Zr", 0.1282, 0.9873, 0.7215], ["Zr", 0.0889, 0.0006, 0.9256], ["Zr", 0.6917, 0.6198, 0.9102], ["Zr", 0.7934, 0.0772, 0.8765], ["Zr", 0.6858, 0.0605, 0.7004], ["O", 0.2492, 0.2688, 0.8132], ["O", 0.2626, 0.5872, 0.592], ["O", 0.1321, 0.3906, 0.748], ["O", 0.4844, 0.0967, 0.9615], ["O", 0.4017, 0.3912, 0.8872], ["O", 0.5444, 0.831, 0.5691], ["O", 0.2662, 0.0134, 0.9535], ["O", 0.031, 0.1406, 0.9634], ["O", 0.4263, 0.96, 0.4917], ["O", 0.9769, 0.6446, 0.5565], ["O", 0.1603, 0.0397, 0.7847], ["Si", 0.8278, 0.2066, 0.5544], ["O", 0.9902, 0.1356, 0.7318], ["O", 0.986, 0.4613, 0.4987], ["O", 0.0644, 0.6165, 0.7604], ["O", 0.6466, 0.229, 0.8754], ["O", 0.3901, 0.0989, 0.8814], ["O", 0.6118, 0.1007, 0.4679], ["O", 0.0365, 0.9666, 0.5166], ["O", 0.1241, 0.1386, 0.5842], ["O", 0.7442, 0.2475, 0.5139], ["O", 0.5862, 0.8249, 0.8129], ["O", 0.7045, 0.9544, 0.6462], ["Zr", 0.7955, 0.5517, 0.689], ["O", 0.3697, 0.787, 0.9591], ["O", 0.5724, 0.0617, 0.5629], ["Zr", 0.9687, 0.4063, 0.8812], ["O", 0.1321, 0.6371, 0.9846], ["Zr", 0.1438, 0.2937, 0.5461], ["O", 0.2706, 0.3153, 0.593], ["O", 0.7675, 0.7637, 0.5744], ["O", 0.9002, 0.1289, 0.8186], ["O", 0.1484, 0.0554, 0.8679], ["O", 0.22, 0.8249, 0.731], ["Zr", 0.005, 0.7407, 0.8904], ["Si", 0.7127, 0.2885, 0.6417], ["Si", 0.375, 0.3632, 0.9371], ["O", 0.8191, 0.6216, 0.8085], ["O", 0.9553, 0.2703, 0.5441], ["O", 0.8578, 0.8677, 0.4744], ["O", 0.791, 0.4582, 0.8885], ["O", 0.4465, 0.3026, 0.716], ["O", 0.3888, 0.1001, 0.6031], ["O", 0.8426, 0.6967, 0.717], ["O", 0.39, 0.3568, 0.463], ["Zr", 0.7194, 0.3202, 0.9254], ["O", 0.4237, 0.8346, 0.878], ["O", 0.0627, 0.3588, 0.9341], ["Zr", 0.2302, 0.1621, 0.6404], ["Zr", 0.4038, 0.5265, 0.8458], ["Zr", 0.0138, 0.981, 0.8177], ["O", 0.8221, 0.8791, 0.8145], ["O", 0.2863, 0.1179, 0.7097], ["O", 0.644, 0.5388, 0.7316]]}, "structure_after_r2scan": {"lattice_angstrom": [[11.106, 0.0, 0.0], [0.0, 11.106, 0.0], [0.0, 0.0, 30.626]], "sites_fractional": [["Si", 0.9738, 0.9558, 0.4663], ["Ge", 0.2643, 0.2658, 0.4449], ["Si", 0.0248, 0.5173, 0.4523], ["Ge", 0.2422, 0.7368, 0.4527], ["Si", 0.5062, 0.0112, 0.4489], ["Ge", 0.7178, 0.2166, 0.4548], ["Si", 0.4758, 0.4729, 0.4568], ["Ge", 0.7505, 0.7722, 0.4451], ["Si", 0.1208, 0.3798, 0.4052], ["Ge", 0.3754, 0.1216, 0.4038], ["Si", 0.1148, 0.8743, 0.4131], ["Ge", 0.3857, 0.6219, 0.4099], ["Si", 0.62, 0.3731, 0.412], ["Ge", 0.8864, 0.1166, 0.4172], ["Si", 0.6164, 0.8826, 0.4021], ["Ge", 0.8754, 0.6209, 0.4102], ["Si", 0.9988, 0.2457, 0.3647], ["Ge", 0.2396, 0.995, 0.3634], ["Si", 0.0018, 0.7474, 0.3641], ["Ge", 0.2501, 0.5049, 0.362], ["Si", 0.5034, 0.2512, 0.3624], ["Ge", 0.7531, 0.0076, 0.3629], ["Si", 0.5012, 0.7475, 0.3617], ["Ge", 0.7453, 0.4962, 0.3645], ["Si", 0.1223, 0.125, 0.3173], ["Ge", 0.3778, 0.375, 0.3173], ["Si", 0.1223, 0.625, 0.3173], ["Ge", 0.3778, 0.875, 0.3173], ["Si", 0.6223, 0.125, 0.3173], ["Ge", 0.8778, 0.375, 0.3173], ["Si", 0.6223, 0.625, 0.3173], ["Ge", 0.8778, 0.875, 0.3173], ["Si", 0.0027, 0.0, 0.272], ["Ge", 0.2472, 0.25, 0.272], ["Si", 0.0027, 0.5, 0.272], ["Ge", 0.2472, 0.75, 0.272], ["Si", 0.5027, 0.0, 0.272], ["Ge", 0.7472, 0.25, 0.272], ["Si", 0.5027, 0.5, 0.272], ["Ge", 0.7472, 0.75, 0.272], ["Si", 0.1223, 0.375, 0.2267], ["Ge", 0.3778, 0.125, 0.2267], ["Si", 0.1223, 0.875, 0.2267], ["Ge", 0.3778, 0.625, 0.2267], ["Si", 0.6223, 0.375, 0.2267], ["Ge", 0.8778, 0.125, 0.2267], ["Si", 0.6223, 0.875, 0.2267], ["Ge", 0.8778, 0.625, 0.2267], ["Si", 0.0027, 0.25, 0.1813], ["Ge", 0.2472, 0.0, 0.1813], ["Si", 0.0027, 0.75, 0.1813], ["Ge", 0.2472, 0.5, 0.1813], ["Si", 0.5027, 0.25, 0.1813], ["Ge", 0.7472, 0.0, 0.1813], ["Si", 0.5027, 0.75, 0.1813], ["Ge", 0.7472, 0.5, 0.1813], ["Si", 0.1223, 0.125, 0.136], ["Ge", 0.3778, 0.375, 0.136], ["Si", 0.1223, 0.625, 0.136], ["Ge", 0.3778, 0.875, 0.136], ["Si", 0.6223, 0.125, 0.136], ["Ge", 0.8778, 0.375, 0.136], ["Si", 0.6223, 0.625, 0.136], ["Ge", 0.8778, 0.875, 0.136], ["Si", 0.0001, 0.0036, 0.0903], ["Ge", 0.2384, 0.2556, 0.0893], ["Si", 0.9996, 0.501, 0.0887], ["Ge", 0.2567, 0.7453, 0.0916], ["Si", 0.5054, 0.0005, 0.0907], ["Ge", 0.7543, 0.2389, 0.0917], ["Si", 0.5057, 0.4988, 0.0913], ["Ge", 0.7403, 0.7558, 0.0851], ["Si", 0.1078, 0.3697, 0.0399], ["Ge", 0.3906, 0.1409, 0.0486], ["Si", 0.1235, 0.8699, 0.0492], ["Ge", 0.3923, 0.6288, 0.0441], ["Si", 0.6163, 0.3576, 0.0505], ["Ge", 0.8975, 0.1368, 0.0407], ["Si", 0.6107, 0.8885, 0.0359], ["Ge", 0.8831, 0.6329, 0.0402], ["Si", 0.0015, 0.2766, 0.978], ["Ge", 0.2757, 0.983, 0.0126], ["Si", 0.0375, 0.7413, 0.9981], ["Ge", 0.2306, 0.5232, 0.0076], ["Si", 0.5281, 0.2158, 0.9933], ["Ge", 0.7436, 0.0342, 0.993], ["Si", 0.4906, 0.7561, 0.9891], ["Ge", 0.7675, 0.462, 0.0098], ["O", 0.5061, 0.3264, 0.9565], ["Zr", 0.1625, 0.6062, 0.5385], ["O", 0.6633, 0.4227, 0.659], ["O", 0.7771, 0.3153, 0.5926], ["O", 0.5795, 0.2147, 0.626], ["O", 0.9602, 0.8426, 0.6081], ["Si", 0.8944, 0.7212, 0.5925], ["Zr", 0.2948, 0.0965, 0.8241], ["O", 0.1988, 0.2121, 0.4936], ["O", 0.586, 0.7064, 0.9541], ["O", 0.8568, 0.6026, 0.6235], ["O", 0.2348, 0.9071, 0.5742], ["O", 0.7574, 0.5387, 0.5358], ["O", 0.5314, 0.5655, 0.5873], ["Zr", 0.9149, 0.7426, 0.7732], ["O", 0.9418, 0.9604, 0.8838], ["Zr", 0.4063, 0.4544, 0.5659], ["O", 0.9902, 0.9049, 0.7528], ["O", 0.686, 0.4887, 0.9591], ["O", 0.7537, 0.3615, 0.8021], ["O", 0.7186, 0.1817, 0.7556], ["Si", 0.4403, 0.8306, 0.8254], ["Zr", 0.6207, 0.6538, 0.5423], ["O", 0.5841, 0.5878, 0.8554], ["O", 0.7475, 0.0107, 0.9355], ["O", 0.032, 0.5643, 0.8852], ["O", 0.3903, 0.4507, 0.6423], ["O", 0.3101, 0.4708, 0.9614], ["O", 0.2411, 0.5058, 0.8093], ["O", 0.6432, 0.7264, 0.4832], ["O", 0.0729, 0.4548, 0.5863], ["O", 0.8603, 0.3454, 0.9786], ["O", 0.1849, 0.817, 0.9048], ["O", 0.5199, 0.4074, 0.805], ["Si", 0.3233, 0.768, 0.9094], ["O", 0.8594, 0.231, 0.902], ["Si", 0.5004, 0.1754, 0.5838], ["O", 0.0356, 0.7898, 0.8276], ["O", 0.7731, 0.2094, 0.6714], ["O", 0.6723, 0.1879, 0.9829], ["Zr", 0.4834, 0.4659, 0.6958], ["O", 0.2699, 0.7407, 0.5102], ["Zr", 0.4033, 0.9362, 0.5526], ["O", 0.0038, 0.8256, 0.9559], ["O", 0.8194, 0.0775, 0.5686], ["O", 0.1567, 0.3055, 0.6643], ["O", 0.5173, 0.0857, 0.7022], ["O", 0.6908, 0.9344, 0.7459], ["Zr", 0.0746, 0.9704, 0.5807], ["O", 0.1215, 0.6244, 0.4649], ["O", 0.3611, 0.5792, 0.722], ["O", 0.2462, 0.4546, 0.522], ["O", 0.9086, 0.4474, 0.7216], ["O", 0.3364, 0.63, 0.8941], ["Zr", 0.2523, 0.676, 0.7577], ["O", 0.3705, 0.9397, 0.8037], ["O", 0.381, 0.7028, 0.8068], ["Si", 0.3613, 0.1113, 0.9318], ["Zr", 0.6069, 0.2387, 0.8079], ["Si", 0.0474, 0.4995, 0.7262], ["O", 0.1237, 0.0173, 0.6529], ["O", 0.8293, 0.7158, 0.9031], ["Si", 0.6866, 0.922, 0.7981], ["O", 0.2957, 0.239, 0.9431], ["O", 0.0296, 0.3621, 0.8218], ["Zr", 0.6748, 0.5201, 0.7981], ["Zr", 0.8981, 0.4691, 0.56], ["O", 0.4458, 0.1593, 0.7802], ["Zr", 0.2015, 0.4617, 0.6362], ["Si", 0.4169, 0.1648, 0.7271], ["Zr", 0.6968, 0.941, 0.5832], ["O", 0.4858, 0.2927, 0.5546], ["O", 0.4977, 0.5265, 0.5058], ["Si", 0.1645, 0.3815, 0.7995], ["O", 0.6606, 0.0452, 0.8268], ["Zr", 0.8914, 0.2411, 0.7663], ["O", 0.0991, 0.5484, 0.6808], ["Zr", 0.1269, 0.9903, 0.7202], ["Zr", 0.0828, 0.9943, 0.9245], ["Zr", 0.6893, 0.6188, 0.9096], ["Zr", 0.7894, 0.0755, 0.877], ["Zr", 0.6883, 0.0605, 0.6996], ["O", 0.2451, 0.2687, 0.8119], ["O", 0.2694, 0.5903, 0.5895], ["O", 0.1248, 0.3912, 0.748], ["O", 0.4791, 0.0974, 0.9621], ["O", 0.3957, 0.39, 0.8861], ["O", 0.5391, 0.8283, 0.5669], ["O", 0.2616, 0.0146, 0.9534], ["O", 0.0324, 0.1349, 0.9616], ["O", 0.425, 0.9579, 0.489], ["O", 0.9794, 0.6547, 0.5561], ["O", 0.1578, 0.0423, 0.7834], ["Si", 0.8206, 0.2155, 0.5531], ["O", 0.9845, 0.1383, 0.7315], ["O", 0.0014, 0.4659, 0.5018], ["O", 0.0617, 0.6183, 0.7585], ["O", 0.6434, 0.2308, 0.8738], ["O", 0.3854, 0.0991, 0.8813], ["O", 0.6118, 0.0993, 0.4663], ["O", 0.0291, 0.9762, 0.5147], ["O", 0.1186, 0.1466, 0.583], ["O", 0.7411, 0.2513, 0.5113], ["O", 0.5832, 0.8256, 0.8129], ["O", 0.6939, 0.9571, 0.6441], ["Zr", 0.7911, 0.5544, 0.6875], ["O", 0.3691, 0.7962, 0.9609], ["O", 0.5636, 0.0585, 0.56], ["Zr", 0.9647, 0.4002, 0.8828], ["O", 0.1314, 0.6365, 0.9832], ["Zr", 0.1391, 0.3028, 0.5443], ["O", 0.2693, 0.3219, 0.5912], ["O", 0.7648, 0.7677, 0.5722], ["O", 0.9005, 0.1275, 0.8196], ["O", 0.1463, 0.0474, 0.8663], ["O", 0.2174, 0.8272, 0.7296], ["Zr", 0.0049, 0.7337, 0.8896], ["Si", 0.6989, 0.2921, 0.6384], ["Si", 0.371, 0.3627, 0.9363], ["O", 0.8157, 0.6242, 0.8058], ["O", 0.9491, 0.2802, 0.5454], ["O", 0.8551, 0.8714, 0.4732], ["O", 0.788, 0.4561, 0.8887], ["O", 0.4423, 0.306, 0.7156], ["O", 0.3788, 0.1009, 0.5985], ["O", 0.8433, 0.6997, 0.7142], ["O", 0.3884, 0.3578, 0.4613], ["Zr", 0.7126, 0.3189, 0.926], ["O", 0.4211, 0.8373, 0.8782], ["O", 0.0544, 0.3522, 0.9355], ["Zr", 0.2278, 0.1657, 0.6382], ["Zr", 0.4006, 0.5265, 0.8457], ["Zr", 0.0128, 0.9791, 0.8173], ["O", 0.8203, 0.8786, 0.8129], ["O", 0.2875, 0.1174, 0.708], ["O", 0.6422, 0.543, 0.7307]]}, "definitions": "The barrier for holes is the channel's valence edge less the insulator's, and that for electrons is the insulator's conduction edge less the channel's. By our own rule, the glass's valence edge passes over one filled level for every 20 anions, which in oxides usually puts it 0.2 to 0.7 eV under the highest, and with nitrogen can put it further. Its conduction edge passes over up to as many empty levels that are spread over fewer than ten atoms.", "run_times": ["r²SCAN and HSE06 on the channel's crystal in our DFT code (8 atoms): 40 s on 16 vCPUs (AMD EPYC).", "melt, quench and vibrations of the glass with PET-MAD, 6 runs (102 atoms): 1,764 to 1,959 s each on 4 vCPUs (AMD EPYC).", "r²SCAN relaxation of the glass in our DFT code, 6 runs (102 atoms): 129 to 312 s each on 16 vCPUs (AMD EPYC, Intel Xeon).", "levels of the glass in our DFT code, once with HSE06 and twice with dielectric-dependent PBE0, 6 runs (102 atoms): 191 to 314 s each on 16 vCPUs (AMD EPYC, Intel Xeon).", "melt and quench of the insulator on the channel with PET-MAD, 10 runs (224 atoms): 493 to 1,827 s each on 16 vCPUs (AMD EPYC, Intel Xeon).", "r²SCAN relaxation of the stack in our DFT code, 10 runs (224 atoms): 147 to 304 s each on 16 vCPUs (AMD EPYC, Intel Xeon)."]}